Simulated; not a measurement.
{"fragment": "CO2", "formula": "CO2", "covered_by": "F*, 14 in the cell, or 13.6 a nm²", "face": "Ir(111)", "about": "Part of a network of reactions for the thermal atomic layer deposition of Ir on itself. The slab was cut from the crystal at rev-vdW-DF2's lattice (a = 3.859 Å), and is 11.1 Å thick, with its lowest 67% of atoms held. In rev-vdW-DF2's tests of this slab with Cl, CO and an adatom, a finer k-mesh than the energies' moved an energy of adsorption by up to 0.02 eV (1.0%), a wider cell (where the site was the same) by 0.05 eV (2.3%), and more held layers by 0.06 eV (2.9%), where the percentages are of those energies' mean size.", "method": "Plane-wave PAW DFT in our DFT code. rev-vdW-DF2 made the structures and vibrations, from starts that learned potentials proposed, and r²SCAN+rVV10, optB88-vdW and RPBE are single points on those structures. optB88-vdW is close kin to rev-vdW-DF2, so their agreement shows little. RPBE has no dispersion, so it binds large fragments too weakly, to the slab and to each other. A star marks what is adsorbed. Energies are electronic, with no zero-point energy unless they say so. PET-MAD ran with D3 dispersion. The slab is Ir96, with its lowest 64 atoms held, in a cell of 1.03 nm² by 27.5 Å, with a dipole correction. Its k-mesh is 2×2 shifted for structures and 3×3 shifted for energies, which are extrapolated from a Gaussian smearing of 0.2 eV. Each energy had a search for lower electronic states. rev-vdW-DF2's also tested for a magnet, and the other methods have spin only where it found one. In a bond or a structure the slab's atoms are marked (s) and the layer's (l), and z is from the slab's highest atom under the layer alone. Atoms count as bonded within 1.22 times the sum of their covalent radii plus 0.1 Å, and hollows of different stacking aren't told apart. Wavenumbers are with the slab held still, so by the reduced mass the stretch of a bond to one of its atoms is too low, by up to about half where that atom is much the lighter. The layer is held still too, so the stretch of a heavy atom's bond to one of its light atoms can be several times too low. The layer's copies are spectators, and whatever the equation names is added to them. Every structure has that same count, which stay whole on the slab but are arranged anew, and its energy is taken against the layer alone, as its own search arranged it, which needn't be the lowest way. What is added can squeeze the spectators into the rest of a small cell, which can cost more than on a wide face at this coverage. Only a metal atom that is added, bare or in a complex, may bond to spectators, and not if one of its ligands is their like. Any other bond to one counts as another species, and so as another step. Whether such a layer would form, or last at a process's temperature, isn't tested here.", "the_layer_alone_in_rev-vdW-DF2": {"copies_by_their_bonds": {"F to 1 Ir": 14}}, "known_errors": ["Against 9 binding energies of H, O and small molecules on Ru, Rh and Ir, derived from measurements, the mean absolute error was 0.33 eV (29% of the mean size) in rev-vdW-DF2, 0.49 (43%) in r²SCAN+rVV10, 0.33 (29%) in optB88-vdW and 0.29 (25%) in RPBE. In rev-vdW-DF2, all of them were too strong. RPBE's error is mostly that of NH₃ and two alkanes, which it binds too weakly or not at all. In rev-vdW-DF2, 7 differences between them of over 0.2 eV (0.61 on average) were 25% off, and 100% had the right sign. So rev-vdW-DF2 missed our pass mark (0.2 eV and 25%, with differences under 50% off and 85% right in sign). Trends between faces are barely tested. No measured case had a halogen, a precursor or a large ligand, or was on Mo or a compound.", "That check is of clean faces. Among spectators only two values were checked, water's binding among O on Ru and CO's barrier to burning among O on Rh (with 0.44 of a layer, against the measured 0.5), and the mean absolute error was 0.18 eV (20% of the mean size) in rev-vdW-DF2, 0.33 (37%) in r²SCAN+rVV10, 0.18 (21%) in optB88-vdW and 0.27 (30%) in RPBE. These are too few for a pass.", "A lower arrangement may exist. A fragment that is no step's reactant has seldom had such a start.", "Of 161 random states and tops on covered faces, a search twice as long from another seed found one lower by over 0.1 eV for 29 (18%), by 1.12 eV at most, and only a higher one for 25. It found one for 1 of the 2 that had none.", "In 14 random cases with no spin in the narrower cells, VASP's r²SCAN+rVV10 gave the saddles' heights over their two ends within 0.008 eV of this program's on average (1.0% of their mean size), and 0.04 eV at worst."], "search": "The learned potential PET-MAD relaxed 56 starts, and then 32 changes to the lowest. Another learned potential relaxed the lowest again. DFT relaxed 3 of the proposed structures.", "reaction": "CO2(g) → CO2*", "its_energy_eV": {"covered": {"rev-vdW-DF2": -0.75, "r²SCAN+rVV10": -1.08, "optB88-vdW": -0.83, "RPBE": 0.08, "range": "1.16 eV, 169% of their mean size (0.33 eV without RPBE)", "signs": "differ, but only by RPBE's"}, "clean": {"rev-vdW-DF2": -0.17, "r²SCAN+rVV10": -0.26, "optB88-vdW": -0.22, "RPBE": 0.1}}, "rise_from_the_clean_face_eV": {"rev-vdW-DF2": -0.58, "r²SCAN+rVV10": -0.82, "optB88-vdW": -0.61, "RPBE": -0.03, "range": "0.79 eV, 155% of their mean size (0.24 eV without RPBE)", "signs": "too near zero to tell"}, "in_rev-vdW-DF2": {"bonded": "O to 1 Ir", "bonded_on_the_clean_face": "no bond to the slab", "bonds_to_the_slab_Å": {"O3–Ir(s)": [2.14]}, "own_bonds_Å": {"O1–C2": 1.15, "C2–O3": 1.19}, "bader_charge_e": 0.13, "bader_charges_e": {"O1": -1.0, "C2": 2.23, "O3": -1.09}, "work_function_eV": {"the_layer_alone": 8.56, "with_it": 8.05}, "wavenumbers_cm-1": "36 84 180 192 234 556 574 1316 2344", "to_the_nearest_spectators_Å": ["C2–F(l) 2.55", "C2–F(l) 2.58", "O3–F(l) 2.69"], "structure_Å": "O1 0.00 0.00 4.15; C2 -0.01 0.52 3.13; O3 -0.03 1.18 2.14; Ir(s) -0.03 1.10 0.00; F(l) 1.34 -1.25 1.89; F(l) -1.43 -1.24 1.90; F(l) -1.39 3.48 1.88"}, "notes": ["CO2* is bound differently on the clean face (no bond to the slab), so the two faces' values are of unlike states."], "run_times": ["a search for a fragment's layers with the learned potential PET-MAD (118 atoms): 2,085 s on 16 vCPUs (AMD EPYC).", "anneals by molecular dynamics, and relaxations with a learned potential, and not DFT (110 atoms): 94 s on one shared H100.", "relaxations with a learned potential, and not DFT, 2 runs (110 to 113 atoms): 1 s each on one shared H100.", "rev-vdW-DF2 relaxation of a slab in our DFT code, 7 runs (110 to 113 atoms): 66 to 617 s each on 16 vCPUs (AMD EPYC, Intel Xeon).", "rev-vdW-DF2 single point on a slab in our DFT code, with a search for lower electronic states, 3 runs (110 to 113 atoms): 64 to 644 s each on 16 vCPUs (AMD EPYC).", "a search for a fragment's poses with the learned potential PET-MAD (99 atoms): 203 s on 16 vCPUs (AMD EPYC).", "a search for a fragment's poses among spectators with the learned potential PET-MAD (113 atoms): 515 s on 16 vCPUs (Intel Xeon).", "r²SCAN+rVV10 single point on a slab in our DFT code, with a search for lower electronic states, 2 runs (110 to 113 atoms): 309 to 1,061 s each on 16 vCPUs (AMD EPYC, Intel Xeon).", "optB88-vdW single point on a slab in our DFT code, with a search for lower electronic states, 2 runs (110 to 113 atoms): 61 to 340 s each on 16 vCPUs (AMD EPYC, Intel Xeon).", "RPBE single point on a slab in our DFT code, with a search for lower electronic states, 2 runs (110 to 113 atoms): 54 to 115 s each on 16 vCPUs (AMD EPYC, Intel Xeon).", "rev-vdW-DF2 force constants of an adsorbate by finite differences in our DFT code (113 atoms): 622 s on 16 vCPUs (AMD EPYC)."]}